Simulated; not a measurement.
{"formula": "LaPt4Si12", "space_group": "Im-3", "property": "plasma frequency and Fermi velocity", "method": {"name": "r²SCAN", "program": "The DFT code and BoltzTraP2 26.3.1", "known_error": "In our tests on 28 metals, its plasma frequencies missed the measured ones by 13% in the median and were mostly too high, most of all in the magnets Fe and FeSn, at 1.7 and 2.6 times the measured."}, "notes": ["BoltzTraP2 interpolated the bands from 741 irreducible k-points. The sums over the Fermi surface are at 300 K, without spin–orbit coupling. The plasma frequency is Drude's, unscreened. All electrons are taken to have one mean free path λ, which isn't calculated. Correlations that make electrons heavier are left out."], "structure": {"cell": {"a": 8.378}, "sites": [["La", "2a", 0, 0, 0], ["Pt", "8c", 0.25, 0.25, 0.25], ["Si", "24g", 0, 0.1489, 0.3588]], "relaxed_in": "r²SCAN", "starting_structure": "a calculated one from the Alexandria database"}, "values": {"plasma_frequency_eV": 3.89, "rms_fermi_velocity_1e5_m_per_s": 4.15, "resistivity_times_mean_free_path_1e-16_ohm_m2": 15.3}, "ground_state": {"method": "r²SCAN", "program": "dft", "energy_above_hull_meV_per_atom": 45, "magnetic_order": "none"}, "notes_on_the_results": {"notes": ["On their own k-mesh, these sums have 0.58 states per eV and atom at the Fermi level."]}, "run_times": {"this_property": ["r²SCAN single point with band energies, 9 runs (17 atoms, 6×6×6 k-mesh): from 7 s (bands at 23 k-points) to 35 s (bands at 741 k-points) on 16 vCPUs (AMD EPYC), summing to 2.6 min.", "BoltzTraP2, band interpolation and Boltzmann transport, 5 runs (17 atoms, 7 bands): from 5 s (23 irreducible k-points) to 14 s (741 irreducible k-points) on 4 vCPUs (AMD EPYC), summing to 36 s.", "Together these used 43 vCPU-minutes."]}}